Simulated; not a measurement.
{"formula": "CeOs4P12", "space_group": "Im-3", "property": "phonon spectrum", "method": {"name": "harmonic phonons by finite displacements in r²SCAN", "program": "The DFT code for the forces and phonopy 4.13 for the interpolation, with our own scripts for the force constants and sums", "known_error": "In our tests of r²SCAN on magnetic insulators, mostly with a U, the highest optical frequency at Γ, without any longitudinal shift, was typically 1% from the measured one and at worst 35% (17 crystals), and the entropy, which lacks the spins' part, up to 22% too low (4)."}, "notes": ["The force constants are from frozen waves at 3 distinct wavevectors, on a superlattice that is at least 14 Å across.", "The sums over the modes are given whether or not the crystal survives to each temperature, and leave out anharmonicity, thermal expansion and the spins' part.", "An instability between the calculated wavevectors could be missed, as could a weak one to a uniform strain.", "The Debye temperature is that of a Debye spectrum with the same mean frequency, and can lie far from the usual one, which rests on the sound waves.", "The dispersion's lines are in the reciprocal axes of the conventional cell, and run from Γ up to the wave that doubles the primitive cell. A point with * is interpolated, which is least sure for the lowest branches, and can make a real mode imaginary. Without the LO–TO splitting, its longitudinal modes may be too low at ζ = 0, and any interpolated point is less sure.", "The values leave out spin–orbit coupling.", "The remaining notes are on the crystal's structure and ground state.", "r²SCAN leaves the 4f electron of trivalent Ce at the Fermi level, which can make an insulator a metal. A partly filled 4f shell has several states in r²SCAN, and a calculation can end in one that is up to 0.1 eV per atom above the lowest.", "In our tests on intermetallic compounds and pnictides of trivalent Ce, HSE06 closed so narrow a gap in about half, and widened it in most others. So the gap in r²SCAN can be too wide as well as too narrow, and the crystal may be a metal.", "r²SCAN can choose the wrong magnetic order, or give one to a crystal that really has none."], "caution": "Some of these results are doubtful; see the notes after them.", "values": {"has_imaginary_modes": false, "highest_frequency_cm-1": 510, "optical_frequencies_at_gamma_cm-1": [80, 80, 80, 136, 166, 166, 166, 166, 166, 178, 178, 178, 245, 245, 245, 259, 259, 259, 273, 273, 273, 321, 321, 321, 342, 342, 348, 348, 348, 368, 379, 384, 384, 384, 390, 390, 390, 396, 396, 407, 407, 407, 411, 420, 420, 452, 452, 452], "frequencies_at_zone_boundary_cm-1": {"N": [72, 83, 91, 109, 114, 115, 120, 144, 146, 153, 158, 166, 169, 172, 179, 245, 247, 254, 258, 258, 278, 279, 280, 281, 318, 318, 327, 346, 349, 358, 358, 363, 365, 372, 372, 378, 380, 381, 383, 387, 391, 399, 402, 402, 404, 406, 411, 430, 439, 466, 466], "H": [80, 80, 80, 114, 114, 114, 135, 135, 135, 170, 170, 170, 185, 193, 193, 240, 240, 240, 252, 252, 252, 290, 290, 290, 318, 318, 318, 354, 354, 356, 356, 356, 373, 373, 373, 381, 381, 381, 384, 395, 395, 395, 399, 399, 404, 409, 409, 411, 411, 411, 510]}, "dispersion_cm-1": {"(ζ, 0, 0)": {"ζ = 0": [0, 0, 0, 80, 80, 80, 136, 166, 166, 166, 166, 166, 178, 178, 178, 245, 245, 245, 259, 259, 259, 273, 273, 273, 321, 321, 321, 342, 342, 348, 348, 348, 368, 379, 384, 384, 384, 390, 390, 390, 396, 396, 407, 407, 407, 411, 420, 420, 452, 452, 452], "ζ = 1/2*": [70, 72, 88, 89, 91, 126, 132, 142, 149, 151, 163, 170, 172, 177, 185, 242, 245, 246, 255, 260, 273, 275, 282, 286, 316, 321, 322, 347, 352, 353, 357, 361, 363, 368, 368, 375, 386, 386, 386, 386, 398, 400, 401, 401, 406, 409, 413, 422, 436, 441, 485], "ζ = 1": [80, 80, 80, 114, 114, 114, 135, 135, 135, 170, 170, 170, 185, 193, 193, 240, 240, 240, 252, 252, 252, 290, 290, 290, 318, 318, 318, 354, 354, 356, 356, 356, 373, 373, 373, 381, 381, 381, 384, 395, 395, 395, 399, 399, 404, 409, 409, 411, 411, 411, 510]}, "(ζ, ζ, 0)": {"ζ = 0": [0, 0, 0, 80, 80, 80, 136, 166, 166, 166, 166, 166, 178, 178, 178, 245, 245, 245, 259, 259, 259, 273, 273, 273, 321, 321, 321, 342, 342, 348, 348, 348, 368, 379, 384, 384, 384, 390, 390, 390, 396, 396, 407, 407, 407, 411, 420, 420, 452, 452, 452], "ζ = 1/4*": [56, 58, 80, 82, 87, 101, 131, 155, 155, 158, 163, 168, 172, 177, 179, 245, 245, 247, 260, 260, 268, 276, 278, 280, 319, 319, 323, 337, 344, 351, 353, 361, 366, 370, 377, 379, 386, 387, 388, 389, 395, 400, 401, 404, 406, 414, 416, 420, 447, 459, 460], "ζ = 1/2": [72, 83, 91, 109, 114, 115, 120, 144, 146, 153, 158, 166, 169, 172, 179, 245, 247, 254, 258, 258, 278, 279, 280, 281, 318, 318, 327, 346, 349, 358, 358, 363, 365, 372, 372, 378, 380, 381, 383, 387, 391, 399, 402, 402, 404, 406, 411, 430, 439, 466, 466]}, "(ζ, ζ, ζ)": {"ζ = 0": [0, 0, 0, 80, 80, 80, 136, 166, 166, 166, 166, 166, 178, 178, 178, 245, 245, 245, 259, 259, 259, 273, 273, 273, 321, 321, 321, 342, 342, 348, 348, 348, 368, 379, 384, 384, 384, 390, 390, 390, 396, 396, 407, 407, 407, 411, 420, 420, 452, 452, 452], "ζ = 1/2*": [85, 85, 85, 126, 126, 126, 126, 126, 143, 143, 143, 158, 178, 178, 178, 254, 254, 254, 256, 256, 273, 280, 280, 280, 318, 318, 318, 350, 350, 350, 368, 368, 368, 369, 369, 378, 378, 378, 384, 394, 394, 394, 398, 398, 398, 410, 410, 452, 452, 452, 456], "ζ = 1": [80, 80, 80, 114, 114, 114, 135, 135, 135, 170, 170, 170, 185, 193, 193, 240, 240, 240, 252, 252, 252, 290, 290, 290, 318, 318, 318, 354, 354, 356, 356, 356, 373, 373, 373, 381, 381, 381, 384, 395, 395, 395, 399, 399, 404, 409, 409, 411, 411, 411, 510]}}, "density_of_states": {"bin_width_cm-1": 40, "percent_of_modes": [0, 3, 8, 10, 9, 0, 14, 7, 10, 24, 11, 4, 1]}, "mean_frequency_cm-1": 289, "mean_frequency_by_element_cm-1": {"Ce": 87, "Os": 168, "P": 345}, "debye_temperature_of_the_mean_frequency_K": 554, "widest_gap_cm-1": 47, "branch_groups": [{"branches": 15, "range_cm-1": [0, 193], "kinetic_energy_percent": {"Os": 69, "Ce": 20, "P": 11}}, {"branches": 9, "range_cm-1": [240, 292], "kinetic_energy_percent": {"P": 90}}, {"branches": 3, "range_cm-1": [315, 327], "kinetic_energy_percent": {"P": 93}}, {"branches": 24, "range_cm-1": [337, 510], "kinetic_energy_percent": {"P": 98}}], "zero_point_energy_meV_per_atom": 53.7, "vibrational_free_energy_meV_per_atom": {"50 K": 53, "100 K": 52, "200 K": 42, "298 K": 24, "600 K": -71, "1000 K": -254}, "vibrational_entropy_J_per_K_mol_atoms": {"50 K": 1.2, "100 K": 4.9, "200 K": 14.0, "298 K": 21.6, "600 K": 37.5, "1000 K": 49.9}, "isochoric_heat_capacity_J_per_K_mol_atoms": {"50 K": 2.9, "100 K": 8.6, "200 K": 17.3, "298 K": 20.9, "600 K": 23.8, "1000 K": 24.5}, "isochoric_specific_heat_at_298_K_J_per_g_K": 0.279, "mean_on_site_force_constant_N_per_m": {"Ce": 75, "Os": 363, "P": 229}, "rms_displacement_along_one_axis_at_298_K_Å": {"Ce": 0.089, "Os": 0.045, "P": 0.057}, "rms_displacement_along_one_axis_at_0_K_Å": {"Ce": 0.038, "Os": 0.024, "P": 0.042}}, "structure": {"cell": {"a": 8.09}, "sites": [["Ce", "2a", 0, 0, 0], ["Os", "8c", 0.25, 0.25, 0.25], ["P", "24g", 0, 0.1432, 0.3557]], "relaxed_in": "r²SCAN", "starting_structure": "a calculated one from the Materials Project"}, "ground_state": {"method": "r²SCAN", "program": "dft", "energy_above_hull_meV_per_atom": 0, "magnetic_order": "antiferromagnetic"}, "notes_on_the_results": {"notes": ["With so small a gap the electrons are smeared by 0.15 eV, as a metal's are, which can put some of them across it.", "The band gap in r²SCAN is too small for Born charges, so the LO–TO splitting is left out near Γ, and the top of each band of modes may be too low. So may the highest frequency, and any gap between the bands may be too wide or not be real.", "The zone's boundary is listed only where a wave doubles the cell. The softest mode there has 92% of its kinetic energy on Ce, and moves the atoms mostly across the wavevector. Ce moves furthest.", "The forces are those of its calculated antiferromagnetic order at 0 K.", "The remaining notes are on the crystal's structure and ground state.", "The ground state's band edges weren't searched for again with spin–orbit coupling, so its gap with that may be too wide."]}, "run_times": {"this_property": ["r²SCAN single point, 25 runs (spin-polarised): from 34 s (34 atoms, 108 k-points) to 16 min (68 atoms, 54 k-points) on 16 vCPUs (AMD EPYC), summing to 4.0 h.", "phonopy, phonon spectrum and thermal properties from given force constants (17 atoms): 2 s on 4 vCPUs (AMD EPYC).", "phonopy, phonon density of states from given force constants (17 atoms): 1 s on 4 vCPUs (AMD EPYC).", "phonopy, phonon dispersion from given force constants (17 atoms): 2 s on 4 vCPUs (AMD EPYC).", "Together these used 63 vCPU-hours."]}}